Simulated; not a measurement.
{"formula": "ScRh3O6", "space_group": "Cmmm", "property": "electric field gradients and quadrupole couplings", "method": {"name": "r²SCAN", "program": "dft", "known_error": "In our tests on 74 crystals, none a known magnet or with a U, 83 quadrupole couplings lay typically 10% from the measured ones, but small ones can be far off, and in four salts with nearly degenerate d orbitals Fe's Mössbauer splittings were mostly 1.6 to 3 times too large."}, "notes": ["The gradients are for atoms at rest. Vzz is the tensor's principal value of largest size. A coupling is the size of eQVzz/h, for the isotope's tabulated quadrupole moment Q (Stone, IAEA, INDC(NDS)-0833, 2021). A site's number counts its element's sites in the structure's order.", "The gradients are those of the magnetic state, whose order, uneven filling of the orbitals or slight distortion can give a site a gradient or an asymmetry that the structure's symmetry forbids. Where it makes a site's atoms differ, the largest is given. An NQR line leaves out the hyperfine field of that order, which would split it.", "The remaining notes are on the crystal's structure and ground state.", "Without a U, r²SCAN can turn an insulating oxide or halide with moments into a metal.", "r²SCAN can give a metal moments that are too large, or that the real one lacks, and can choose the wrong order."], "caution": "The crystal's structure or ground state is in some doubt; see the notes after the results.", "structure": {"cell": {"a": 7.01, "b": 9.928, "c": 3.179}, "sites": [["Sc", "2a", 0, 0, 0], ["Rh", "2b", 0.5, 0, 0], ["Rh", "4f", 0.25, 0.25, 0.5], ["O", "4j", 0, 0.1436, 0.5], ["O", "8p", 0.2063, 0.3705, 0]], "relaxed_in": "r²SCAN", "starting_structure": "a calculated one from the Alexandria database"}, "values": {"sites": {"Sc": {"Vzz_1e21_V_per_m2": 7.45, "asymmetry": 0.11, "Vzz_axis": "along a", "isotope": "45Sc", "quadrupole_coupling_size_MHz": 39.6, "highest_NQR_line_MHz": 8.48}, "Rh1": {"Vzz_1e21_V_per_m2": 0.96, "asymmetry": 0.6}, "Rh2": {"Vzz_1e21_V_per_m2": -3.54, "asymmetry": 0.05}, "O1": {"Vzz_1e21_V_per_m2": -7.9, "asymmetry": 0.56, "isotope": "17O", "quadrupole_coupling_size_MHz": 4.89, "highest_NQR_line_MHz": 1.39}, "O2": {"Vzz_1e21_V_per_m2": -6.08, "asymmetry": 0.1, "isotope": "17O", "quadrupole_coupling_size_MHz": 3.77, "highest_NQR_line_MHz": 1.13}}}, "ground_state": {"method": "r²SCAN", "program": "dft", "energy_above_hull_meV_per_atom": 47, "magnetic_order": "antiferromagnetic", "kind_of_order_is_decided_in_this_method": false}, "notes_on_the_results": {"notes": ["At Rh1, Rh2, O1 and O2, a coarser mesh of k-points may change the gradient by up to a quarter, or by 0.04 × 10²¹ V/m² where it is small.", "The remaining notes are on the crystal's structure and ground state.", "The magnetic order is undecided, since the lowest states are too close to rank with confidence.", "The ground state leaves out spin–orbit coupling, which is strong on Rh, and can change or remove the moments, and with them the order and any gap."]}, "run_times": {"this_property": ["r²SCAN single point with electric field gradients, 2 runs (40 atoms, spin-polarised): 57 s (144 k-points) and 89 s (256 k-points) on 16 vCPUs (AMD EPYC)."]}}